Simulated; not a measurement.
{"formula": "TlSmGeBr6", "space_group": "P312", "property": "band gap", "method": {"name": "HSE06, without phonons or spin–orbit coupling, but for the values that name the coupling", "program": "our DFT code", "known_error": "In our tests on ten halides of Tl or Pb, HSE06 without spin–orbit coupling missed the measured gap by 0.3 eV on average, either way."}, "notes": ["HSE06's band edges were sought on its k-mesh, at points where the ground state's bands lie at or near their edges, and where its own levels pointed to a narrower gap. So a place that symmetry doesn't fix is usually taken from those bands, and is only rough.", "Real 4f levels can lie within the gap, and absorb light below it.", "In our tests on five halides of Tl or Pb, HSE06's gap with the coupling was 0.4 to 1.0 eV narrower than the measured one.", "Coordinates of k are in the reciprocal axes of the conventional cell.", "The remaining notes are on the crystal's structure and ground state.", "Sm is calculated as trivalent, with its 4f electrons held in the core, so their moment and levels are left out. Its PAW file is pslibrary's, regenerated with an added f projector that was set by agreement with VASP.", "Sm's empty 4f level may really lie below the conduction band, and narrow the gap.", "The ground state's values with spin–orbit coupling are our DFT code's without it, plus the changes that VASP finds in r²SCAN, since our DFT code can't add it with our PAW files that hold 4f electrons in the core."], "caution": "The crystal's structure or ground state is in some doubt; see the notes after the results.", "structure": {"cell": {"a": 7.3, "c": 6.868}, "sites": [["Tl", "1a", 0, 0, 0], ["Sm", "1d", "1/3", "2/3", 0.5], ["Ge", "1f", "2/3", "1/3", 0.5], ["Br", "6l", 0.3745, 0.006, 0.2626]], "relaxed_in": "r²SCAN+rVV10", "starting_structure": "a calculated one from the Alexandria database"}, "values": {"band_gap_eV": 3.88, "gap_type": "indirect", "valence_top_at": "Γ", "conduction_bottom_at": "near k = (0.44, −0.22, 0.19)", "least_direct_gap_eV": 4.19, "least_direct_gap_at": "near k = (0.44, −0.22, 0.19)", "band_gap_with_spin_orbit_eV": 3.71, "least_direct_gap_with_spin_orbit_eV": 3.93}, "ground_state": {"method": "r²SCAN+rVV10", "program": "our DFT code", "energy_above_hull_meV_per_atom": 50, "band_gap_eV": 3.38, "band_gap_with_spin_orbit_eV": 3.21, "magnetic_order_without_4f_moments": "none"}, "notes_on_the_results": {"notes": ["The gap with spin–orbit coupling is HSE06's, less the 0.17 eV that the coupling takes from the gap in VASP's r²SCAN on this structure. That is only an estimate, and may be too wide, since VASP's band edges weren't searched for. The least direct gap with it is estimated in the same way. The coupling can't be added in our DFT code, since our PAW files with 4f electrons in the core are only scalar-relativistic.", "The remaining notes are on the crystal's structure and ground state.", "The ground state's band edges weren't searched for again with spin–orbit coupling, so its gap with that may be too wide."]}, "run_times": {"this_property": ["Our DFT code, HSE06 single point with band energies (9 atoms, 3×3×3 k-mesh, bands at 6 k-points): 87 s on 16 vCPUs (Intel Xeon)."]}}